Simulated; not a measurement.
{"formula": "La4CoSnBi", "space_group": "Cmcm", "property": "Mössbauer parameters", "of": {"nucleus": "119Sn"}, "method": {"name": "r²SCAN", "program": "dft", "known_error": "In our tests its isomer shifts missed 27 measured ones by 0.12 mm/s on average, and its splittings were typically a quarter off, and too large for tin(II)."}, "notes": ["The parameters are for atoms at rest. Velocities are for the γ ray of 23.87 keV. The splitting has the sign of eQVzz, for the excited level's tabulated quadrupole moment Q of −132 mb (Stone, IAEA, INDC(NDS)-0833, 2021).", "The isomer shift is against CaSnO₃ or SnO₂, from the density at the nucleus by a straight line that is fitted to the measured shifts of 27 sites. How well it ranks similar crystals hasn't been tested.", "Spin–orbit coupling is left out, which can move the gradients at and beside Sn and Bi. In our tests it moved some heavy elements' by next to nothing, and Bi's in Bi₂Se₃ by over half.", "The remaining notes are on the crystal's structure and ground state.", "r²SCAN puts the magnetic metals Cr, Fe and Co too low in energy beside many of their compounds, so one that has been made can seem unstable, most of all where that element is among its competing phases."], "structure": {"cell": {"a": 7.086, "b": 17.838, "c": 7.092}, "sites": [["La", "4c", 0, 0.0753, 0.25], ["La", "4c", 0, 0.4197, 0.25], ["La", "8d", 0.25, 0.25, 0], ["Co", "4c", 0, 0.2508, 0.25], ["Sn", "4c", 0, 0.8906, 0.25], ["Bi", "4c", 0, 0.6075, 0.25]], "relaxed_in": "r²SCAN", "starting_structure": "a calculated one from the Alexandria database"}, "values": {"sites": {"Sn": {"isomer_shift_mm_per_s": 1.86, "quadrupole_splitting_mm_per_s": 0.29, "Vzz_1e21_V_per_m2": -3.5, "asymmetry": 0.07, "Vzz_axis": "along b (towards a neighbouring La)"}}}, "ground_state": {"method": "r²SCAN", "program": "dft", "energy_above_hull_meV_per_atom": 14, "magnetic_order": "none"}, "notes_on_the_results": {"notes": ["By Löwdin's projections, Sn's valence shell holds 1.44 s and 3.32 p electrons, of which the p orbital along the axis of Vzz holds 1.11 electrons, and the two across it 1.10 each on average. These counts move charge from anions to cations, so they compare only between sites with like neighbours, and to about 0.03 electron. In our tests an imbalance of under 0.2 electron followed the gradient poorly. In a few test crystals an s electron was worth about +3.6 mm/s of shift, and a p electron −0.4."]}, "run_times": {"this_property": ["r²SCAN single point with electric field gradients, 2 runs (14 atoms): 21 s (200 k-points) and 45 s (480 k-points) on 16 vCPUs (AMD EPYC).", "r²SCAN single point (14 atoms, 200 k-points): 32 s on 16 vCPUs (AMD EPYC).", "Together these used 26 vCPU-minutes."]}}